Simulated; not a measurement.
{"formula": "RbPaTe2Cl", "space_group": "P2_1/m", "property": "relaxed structure and formation energy", "method": {"name": "r²SCAN+rVV10", "program": "dft", "known_error": "On compounds of Pa to Cm in our tests, with or without rVV10, it missed over 50 measured formation enthalpies by 0.07 to 0.08 eV per atom and 147 volumes by 2.2% on average. Its competing phases and elements may have used any of our builds. Put on one zero, their energies agreed within 0.13 meV per atom in nine of ten, but about one magnetic run in fifty ended in another state."}, "notes": ["A learned potential took the relaxation's first steps, and DFT finished it. No distortion of lower symmetry was looked for, except any that an order of spins or orbitals brings, so the crystal may be unstable against one.", "The values with spin–orbit coupling rest on a further run, with no atom moved and the spins started along c. All the others leave it out. With Pa to Cm we haven't tested the coupling's effect on the formation energy against measurement, and it can differ much between functionals and between programs.", "The hull is built from a list of measured and predicted phases of these elements, in the same method. Most of those were relaxed by a learned potential and then loosely by DFT, which in a few left the potential's cell as it was.", "In our tests the cohesive energies of Th to Cm missed by up to 1 eV per atom.", "A label such as Te1 counts that element's sites, in the structure's order.", "The formation energy is relative to bcc Rb, tetragonal Pa, trigonal Te and Cl₂ molecules.", "Our list of phases has no other structure of this formula, so none was compared.", "Few compounds of Pa have been made, so a missing competing phase is likelier than usual.", "A partly filled 5f shell has several states in r²SCAN, and a calculation can end in one that is up to 0.1 eV per atom above the lowest, with another gap and another ranking of the magnetic orders.", "The moments on protactinium are the spins alone, without the orbital moment, which opposes the spin and is usually as large or larger. The real moments on protactinium, and their order, may be quite different, or they may vanish.", "Protactinium has no stable isotope, so this crystal is radioactive.", "Its gap is called direct or indirect in the zone of the magnetic cell, which is twice as large as the crystal's primitive cell and folds its bands. r²SCAN puts the filled 5f levels of protactinium too high and the empty ones too low, so the real gap may be much wider than r²SCAN's.", "With spin–orbit coupling a gap in r²SCAN+rVV10 is usually too narrow, so it needn't be nearer the real one than the gap without.", "r²SCAN+rVV10 can choose the wrong magnetic order, or give one to a crystal that really has none."], "caution": "Some of these results are doubtful; see the notes after them.", "values": {"formation_energy_eV_per_atom": -1.517, "energy_above_hull_meV_per_atom": 23, "cohesive_energy_eV_per_atom": 4.32, "band_gap_eV": 0.77, "gap_is_direct": true, "least_direct_gap_eV": 0.77, "density_g_per_cm3": 5.2, "volume_Å3_per_atom": 38.74, "magnetic_order": "antiferromagnetic", "kind_of_order_is_decided_in_this_method": true, "net_moment_μB_per_formula_unit": 0.0, "formation_energy_with_spin_orbit_eV_per_atom": -1.513, "band_gap_with_spin_orbit_eV": 0.6, "dimensions_of_bonding": 3, "is_polar": false, "nearest_neighbours_Å": {"Pa–Cl": 2.63, "Pa–Te": 3.03, "Rb–Cl": 3.22}, "neighbours": {"Rb": "2 Cl at 3.22 Å (89° apart) and 5 Te (1 at 3.71, 2 at 3.74 and 2 at 3.78 Å)", "Pa": "1 Cl at 2.63 Å and 5 Te (2 at 3.03, 2 at 3.15 and 1 at 3.17 Å) [PaClTe₅ octahedron, angles 86 to 96°]", "Te1": "2 Pa at 3.03 Å (96° apart) and 3 Rb (1 at 3.71 and 2 at 3.74 Å)", "Te2": "3 Pa (2 at 3.15 and 1 at 3.17 Å) and 2 Rb at 3.78 Å", "Cl": "1 Pa at 2.63 Å and 2 Rb at 3.22 Å"}, "lowest_mixture_of_other_formulas": [{"formula": "PaTe2", "space_group": "Immm", "share_of_atoms": 0.6, "formation_energy_eV_per_atom": -1.044, "structure_is_by_analogy": true}, {"formula": "RbCl", "space_group": "Pm-3m", "share_of_atoms": 0.4, "formation_energy_eV_per_atom": -2.282, "structure_is_from": "the Materials Project"}], "energy_above_that_mixture_meV_per_atom": 23}, "structure": {"cell": {"a": 9.254, "b": 4.501, "c": 9.688, "beta": 106.24}, "sites": [["Rb", "2e", 0.2087, 0.25, 0.304], ["Pa", "2e", 0.3371, 0.25, 0.8132], ["Te", "2e", 0.6248, 0.25, 0.3832], ["Te", "2e", 0.6876, 0.25, 0.9672], ["Cl", "2e", 0.0431, 0.25, 0.7052]], "relaxed_in": "r²SCAN+rVV10", "before_relaxation": {"source": "a calculated one from the Alexandria database", "space_group": "P2_1/m", "cell": {"a": 9.475, "b": 4.448, "c": 10.071, "beta": 105.84}, "sites": [["Rb", "2e", 0.2261, 0.25, 0.3171], ["Pa", "2e", 0.3346, 0.25, 0.8306], ["Te", "2e", 0.6393, 0.25, 0.3681], ["Te", "2e", 0.6744, 0.25, 0.9551], ["Cl", "2e", 0.0454, 0.25, 0.7518]]}}, "notes_on_the_results": {"notes": ["The crystal's relaxation moved far from the starting structure.", "Through its 5 Te and 1 Cl, Pa shares edges with 4 Pa. That count leaves out Rb.", "The RbCl in the mixture lies 5 meV per atom below its usual form, which is in space group Fm-3m (COD 9009736).", "Spin–orbit coupling changes the gap by at most a third, and on average narrows the direct gaps by under a third of the least one, so the bands are taken not to be inverted by it."]}, "run_times": {"relaxation_and_ground_state": ["The learned potential PET-MAD, first guess at the structure, which DFT may not use (10 atoms): 12 s on 4 vCPUs (AMD EPYC).", "r²SCAN+rVV10 single point (10 atoms, 24 k-points, spin-polarised): 2.4 min on 4 vCPUs (Intel Xeon).", "r²SCAN+rVV10 single point, 14 runs (spin-polarised): from 31 s (10 atoms, 80 k-points, light settings) to 8.1 min (20 atoms, 64 k-points) on 16 vCPUs, summing to 21 min.", "r²SCAN+rVV10 relaxation, 4 runs (spin-polarised): from 4.0 min (10 atoms, 240 k-points, 2 steps) to 37 min (20 atoms, 48 k-points, 16 steps) on 16 vCPUs (Intel Xeon), summing to 69 min.", "r²SCAN+rVV10 single point (10 atoms, 80 k-points, light settings): 17 s on 4 vCPUs (Intel Xeon).", "r²SCAN+rVV10 single point, 7 runs (spin-polarised): from 20 s (10 atoms, 80 k-points, light settings) to 53 s (20 atoms, 40 k-points, light settings) on 16 vCPUs, summing to 3.2 min.", "r²SCAN+rVV10 relaxation, 3 runs (20 atoms, spin-polarised): from 82 s (48 k-points, 2 steps) to 3.6 min (24 k-points, 11 steps) on 16 vCPUs (Intel Xeon), summing to 6.9 min.", "r²SCAN+rVV10 single point with band energies, 3 runs (20 atoms, spin-polarised): from 50 s (3×3×3 k-mesh, bands at 12 k-points) to 2.4 min (48 k-points, bands at 104 k-points) on 16 vCPUs (Intel Xeon), summing to 5.1 min.", "r²SCAN+rVV10+SOC single point with band energies, 2 runs (20 atoms, 3×3×3 k-mesh): 2.3 min (with a search for the band edges over many further k-points) and 2.5 min (bands at 12 k-points) on 16 vCPUs (Intel Xeon).", "Together these used 30 vCPU-hours."]}}